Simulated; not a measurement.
{"formula": "Sc4PtSnO", "space_group": "Cmcm", "property": "Mössbauer parameters", "of": {"nucleus": "119Sn"}, "method": {"name": "r²SCAN", "program": "dft", "known_error": "In our tests its isomer shifts missed 27 measured ones by 0.12 mm/s on average, and its splittings were typically a quarter off, and too large for tin(II)."}, "notes": ["The parameters are for atoms at rest. Velocities are for the γ ray of 23.87 keV. The splitting has the sign of eQVzz, for the excited level's tabulated quadrupole moment Q of −132 mb (Stone, IAEA, INDC(NDS)-0833, 2021).", "The isomer shift is against CaSnO₃ or SnO₂, from the density at the nucleus by a straight line that is fitted to the measured shifts of 27 sites. How well it ranks similar crystals hasn't been tested.", "Spin–orbit coupling is left out, which can move the gradients at and beside Pt and Sn. In our tests it moved some heavy elements' by next to nothing, and Bi's in Bi₂Se₃ by over half."], "values": {"sites": {"Sn": {"isomer_shift_mm_per_s": 1.8, "quadrupole_splitting_mm_per_s": 0.34, "Vzz_1e21_V_per_m2": -4.08, "asymmetry": 0.16, "Vzz_axis": "along b (towards a neighbouring Sc)"}}}, "structure": {"cell": {"a": 6.08, "b": 14.42, "c": 6.082}, "sites": [["Sc", "4c", 0, 0.0613, 0.25], ["Sc", "4c", 0, 0.4105, 0.25], ["Sc", "8d", 0.25, 0.25, 0], ["Pt", "4c", 0, 0.8792, 0.25], ["Sn", "4c", 0, 0.6086, 0.25], ["O", "4c", 0, 0.2565, 0.25]], "relaxed_in": "r²SCAN", "starting_structure": "a calculated one from the Alexandria database"}, "ground_state": {"method": "r²SCAN", "program": "dft", "energy_above_hull_meV_per_atom": 107, "magnetic_order": "none"}, "notes_on_the_results": {"notes": ["By Löwdin's projections, Sn's valence shell holds 1.42 s and 3.63 p electrons, of which the p orbital along the axis of Vzz holds 1.22 electrons, and the two across it 1.20 each on average. These counts move charge from anions to cations, so they compare only between sites with like neighbours, and to about 0.03 electron. In our tests an imbalance of under 0.2 electron followed the gradient poorly. In a few test crystals an s electron was worth about +3.6 mm/s of shift, and a p electron −0.4."]}, "run_times": {"this_property": ["r²SCAN single point with electric field gradients, 2 runs (14 atoms): 17 s (320 k-points) and 33 s (864 k-points) on 16 vCPUs (Intel Xeon).", "r²SCAN single point (14 atoms, 320 k-points): 10 s on 16 vCPUs (AMD EPYC).", "Together these used 16 vCPU-minutes."]}}